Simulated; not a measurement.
{"formula": "HgH2S", "space_group": "C2/m", "property": "effective masses", "method": {"name": "r²SCAN+rVV10 without spin–orbit coupling or phonons, as the bare bands' conductivity masses, averaged over each edge's carriers at 300 K", "program": "The DFT code and BoltzTraP2 26.3.1", "known_error": "In our tests against HSE06 with spin–orbit coupling, r²SCAN's mean masses were 8% off for the electrons of 12 semiconductors and 13% off for the holes of nine, which were mostly too light."}, "notes": ["The layers lie in the ab plane.", "A carrier's mass is the harmonic mean over directions.", "The distance to the next band is the least at one k-point, among the states within 0.1 eV of the edge.", "Spin–orbit coupling on its heavy atoms can change the masses markedly.", "Coordinates of k are in the reciprocal axes of the conventional cell.", "The remaining notes are on the crystal's structure and ground state.", "The gap in r²SCAN+rVV10 is typically 20 to 30% too narrow, by our tests.", "With spin–orbit coupling a gap in r²SCAN+rVV10 is usually too narrow, so it needn't be nearer the real one than the gap without."], "structure": {"cell": {"a": 5.681, "b": 5.32, "c": 9.769, "beta": 91.18}, "sites": [["Hg", "4i", 0.2493, 0, 0.4149], ["H", "4i", 0.0884, 0, 0.7966], ["H", "4i", 0.2274, 0, 0.9804], ["S", "4i", 0.3082, 0, 0.8515]], "relaxed_in": "r²SCAN+rVV10", "starting_structure": "a calculated one from the Alexandria database"}, "values": {"electron_mass_mₑ": 0.29, "electron_masses_by_direction_mₑ": {"along a": 0.12, "along b": 0.74, "along c": 1.4}, "electron_mass_within_layers_mₑ": 0.21, "electron_density_of_states_mass_mₑ": 0.48, "effective_density_of_conduction_states_at_300_K_per_cm3": 8.3e+18, "conduction_bottom_at": "zone-boundary point k = (1, 0, 0)", "distance_to_the_next_conduction_band_eV": 0.6, "hole_mass_mₑ": 0.93, "hole_masses_by_direction_mₑ": {"along b": 0.63, "at 3° from [10−1]": 0.97, "at 26° from the normal to the bc plane": 1.7}, "hole_mass_within_layers_mₑ": 0.88, "hole_density_of_states_mass_mₑ": 1.7, "effective_density_of_valence_states_at_300_K_per_cm3": 5.5e+19, "valence_top_at": "near k = (0, 0.32, 0.5)", "distance_to_the_next_valence_band_eV": 1.2}, "ground_state": {"method": "r²SCAN+rVV10", "program": "dft", "energy_above_hull_meV_per_atom": 73, "magnetic_order": "none"}, "notes_on_the_results": {"notes": ["The remaining notes are on the crystal's structure and ground state.", "The crystal's relaxation began in space group P-1 with 8 atoms in the primitive cell, and ended within 0.03 Å of the higher symmetry of space group C2/m."]}, "run_times": {"this_property": ["r²SCAN+rVV10 single point with band energies, 5 runs (8 atoms, 60 k-points): from 5 s (bands at 295 k-points) to 9 s (bands at 320 k-points) on 16 vCPUs (Intel Xeon), summing to 34 s.", "r²SCAN+rVV10 single point with band energies (8 atoms, 60 k-points, bands at 1 k-point): 8 s on 4 vCPUs (Intel Xeon).", "BoltzTraP2, band interpolation and Boltzmann transport (8 atoms, 2 bands, 711 irreducible k-points): 16 s on 4 vCPUs (AMD EPYC).", "Together these used 11 vCPU-minutes."]}}